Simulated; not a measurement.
{"formula": "NdZn3", "space_group": "Pnma", "property": "plasma frequency and Fermi velocity", "method": {"name": "r²SCAN", "program": "Our DFT code and BoltzTraP2 26.3.1", "known_error": "In our tests on 28 metals, its plasma frequencies missed the measured ones by 13% in the median and were mostly too high, most of all in the magnets Fe and FeSn, at 1.7 and 2.6 times the measured."}, "notes": ["BoltzTraP2 interpolated the bands from 2100 irreducible k-points. The sums over the Fermi surface are at 300 K, without spin–orbit coupling. The plasma frequency is Drude's, unscreened. All electrons are taken to have one mean free path λ, which isn't calculated. Correlations that make electrons heavier are left out.", "The remaining notes are on the crystal's structure and ground state.", "Nd is calculated as trivalent, with its 4f electrons held in the core, so their moment and levels are left out. Its PAW file is pslibrary's, regenerated with an added f projector that was set by agreement with VASP."], "structure": {"cell": {"a": 6.705, "b": 4.494, "c": 10.226}, "sites": [["Nd", "4c", 0.2203, 0.25, 0.1531], ["Zn", "4c", 0.0907, 0.25, 0.8521], ["Zn", "4c", 0.2698, 0.25, 0.4515], ["Zn", "4c", 0.4648, 0.25, 0.8898]], "relaxed_in": "r²SCAN", "starting_structure": "a calculated one from the Materials Project"}, "values": {"plasma_frequency_eV": 3.24, "rms_fermi_velocity_1e5_m_per_s": 3.71, "resistivity_times_mean_free_path_1e-16_ohm_m2": 18.9, "lowest_plasma_frequency_eV": 3.18, "highest_plasma_frequency_eV": 3.28, "resistivity_times_mean_free_path_along_best_axis_1e-16_ohm_m2": 18.8, "resistivity_times_mean_free_path_along_worst_axis_1e-16_ohm_m2": 19.0}, "ground_state": {"method": "r²SCAN", "program": "our DFT code", "energy_above_hull_meV_per_atom": 9, "magnetic_order_without_4f_moments": "none"}, "notes_on_the_results": {"notes": ["The plasma frequency is 3.28 eV along a, 3.25 along c and 3.18 along b, with a root mean square of 3.24. On their own k-mesh, these sums have 0.56 states per eV and atom at the Fermi level.", "The resistivity times λ is 18.8 × 10⁻¹⁶ Ω m² along b, 18.9 along a and 19.0 along c, with a harmonic mean of 18.9."]}, "run_times": {"this_property": ["Our DFT code, r²SCAN single point with band energies, 10 runs (16 atoms, 144 k-points): from 15 s (bands at 54 k-points) to 74 s (bands at 1,050 k-points) on 16 vCPUs (AMD EPYC), summing to 6.5 min.", "BoltzTraP2, band interpolation and Boltzmann transport, 5 runs (16 atoms): from 3 s (8 bands, 54 irreducible k-points) to 23 s (9 bands, 2,100 irreducible k-points) on 4 vCPUs (Intel Xeon), summing to 39 s.", "Together these used 1.8 vCPU-hours."]}}